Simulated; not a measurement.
{"formula": "Ca5Ta4O15", "space_group": "P-3m1", "property": "Seebeck coefficient against doping and temperature", "of": {"carriers": "holes"}, "method": {"name": "Boltzmann equation at a constant relaxation time, on r²SCAN's bands with spin–orbit coupling", "program": "The DFT code and BoltzTraP2 26.3.1", "known_error": "In our only tests with gaps over 1 eV in r²SCAN, on three oxides and TiCoSb, whose gaps reach 2.2 eV, it fell short of all 14 measured coefficients, typically by a third. Our checks add no k-points between the lines that a note describes, so a value can occasionally be off by several times what they show, above all where many bands cross near an edge, as in a supercell."}, "notes": ["Each mass is that of one parabolic band with as many holes and the same conductivity or Seebeck coefficient.", "The values without an axis are for grains of all orientations side by side.", "While one sign of carrier conducts, the coefficient depends on how the relaxation time changes with energy, and not on its length. The second set of values has scattering in proportion to the density of states, which in doped crystals missed measurements by more, nearly always falling short, and sometimes had the wrong sign.", "Doping only moves the Fermi level in the static crystal's bands, which is crude at 10²¹ per cm³. Phonon drag and polarons are left out, and whether the crystal can be so doped or so heated isn't calculated.", "The remaining notes are on the crystal's structure and ground state.", "In a wide-gap oxide of Ti, V, Nb, Ta, Mo or W, the gap in r²SCAN is typically 0 to 15% below the measured edge of absorption, by our tests.", "With spin–orbit coupling a gap in r²SCAN is usually too narrow, so it needn't be nearer the real one than the gap without."], "values": {"net_doping_per_cm3": [1e+18, 1e+19, 1e+20, 1e+21], "seebeck_coefficient_microvolt_per_K": {"300 K": [571, 374, 190, 83], "600 K": [705, 508, 316, 165], "900 K": [786, 587, 392, 213]}, "seebeck_coefficient_with_scattering_by_density_of_states_microvolt_per_K": {"300 K": [503, 306, 121, 16], "600 K": [612, 414, 221, 73], "900 K": [688, 490, 295, 127]}, "seebeck_coefficient_by_axis_microvolt_per_K": {"a": {"300 K": [575, 378, 192, 72], "600 K": [700, 503, 310, 160], "900 K": [781, 583, 387, 210]}, "c": {"300 K": [536, 340, 171, 156], "600 K": [747, 550, 363, 198], "900 K": [815, 617, 420, null]}}, "conductivity_over_relaxation_time_1e18_per_ohm_m_s": {"300 K": [0.012, 0.12, 1.1, 6.8], "600 K": [0.0082, 0.082, 0.79, 6.4], "900 K": [0.0066, 0.066, 0.65, 5.9]}, "conductivity_over_relaxation_time_by_axis_1e18_per_ohm_m_s": {"a": {"300 K": [0.017, 0.16, 1.5, 8.8], "600 K": [0.011, 0.11, 1.1, 8.3], "900 K": [0.0086, 0.086, 0.85, 7.6]}, "c": {"300 K": [0.0036, 0.035, 0.26, 2.7], "600 K": [0.0026, 0.026, 0.25, 2.7], "900 K": [0.0025, 0.025, 0.25, null]}}, "fermi_level_below_the_valence_band_top_eV": {"300 K": [-0.11, -0.05, 0.02, 0.13], "600 K": [-0.29, -0.17, -0.05, 0.1], "900 K": [-0.51, -0.33, -0.15, 0.05]}, "conductivity_mass_in_electron_masses": {"300 K": [2.3, 2.3, 2.6, 4.2], "600 K": [3.4, 3.5, 3.6, 4.4], "900 K": [4.3, 4.3, 4.4, 4.8]}, "seebeck_mass_in_electron_masses": {"300 K": [1.8, 1.8, 1.9, 2.9], "600 K": [2.6, 2.6, 2.7, 3.5], "900 K": [3.2, 3.2, 3.2, 3.6]}, "highest_power_factor_over_relaxation_time_1e10_W_per_m_K2_s": {"300 K": 4.7, "600 K": 18, "900 K": 27}, "doping_at_that_power_factor_per_cm3": {"300 K": 1e+21, "600 K": 1e+21, "900 K": 1e+21}, "seebeck_coefficient_at_that_power_factor_microvolt_per_K": {"300 K": 83, "600 K": 165, "900 K": 213}, "with_a_coefficient_of_at_least_100_microvolt_per_K": {"highest_power_factor_over_relaxation_time_1e10_W_per_m_K2_s": {"300 K": 4.1}, "doping_at_that_power_factor_per_cm3": {"300 K": 2e+20}, "seebeck_coefficient_at_that_power_factor_microvolt_per_K": {"300 K": 144}}, "gap_of_these_bands_eV": 3.48}, "structure": {"cell": {"a": 5.575, "c": 11.34}, "sites": [["Ca", "1a", 0, 0, 0], ["Ca", "2d", "1/3", "2/3", 0.2385], ["Ca", "2d", "1/3", "2/3", 0.5463], ["Ta", "2c", 0, 0, 0.319], ["Ta", "2d", "1/3", "2/3", 0.8951], ["O", "3e", 0.5, 0, 0], ["O", "6i", 0.1625, 0.8375, 0.8058], ["O", "6i", 0.1723, 0.8277, 0.3941]], "relaxed_in": "r²SCAN", "starting_structure": "a calculated one from the Materials Project"}, "ground_state": {"method": "r²SCAN", "program": "dft", "energy_above_hull_meV_per_atom": 90, "magnetic_order": "none"}, "notes_on_the_results": {"notes": ["The bands have a gap of 3.48 eV, against a gap of 3.60 eV without spin–orbit coupling.", "Within 0.3 eV of their top, the valence bands have maxima at A (one valley), at Γ (one valley, shared by 2 bands, 0.20 eV lower) and at Γ (one valley, 0.22 eV lower). Valleys with a barrier of under 15 meV between them count as one. Where two bands cross, the interpolation can make the crossing look like a valley.", "The sums count the calculated bands' states within 1.2 eV of the band edges, with BoltzTraP2's limit on the Fermi function's argument (fd._FD_XMAX) set to 60. For the second set, our script finds the mean squared velocity at each energy in bins of 0.005 meV, on up to eight randomly shifted k-meshes.", "BoltzTraP2 interpolated the bands from 116 k-points that symmetry leaves distinct, and misses further points near the edges by about 2 meV. The crystal's lattice planes lie up to 11.3 Å apart, so each k-point near a band edge was put on a line of 16 across the zone, at right angles to those planes. As a check, the sums were repeated with lines of half as many, and with a Fourier series that is smoother from one line to the next, each time with other random shifts. That changes the given tables of Seebeck coefficients and conductivities by 5% or less, with a coefficient's size taken as at least 86 μV/K and at most 500. Any that it changes by over 5%, or doesn't give, is null, as is an axis's coefficient wherever its conductivity is. So is any mass or power factor that rests on one, or itself changes by over 10%, or whose best doping isn't settled.", "The highest power factor is sought among the dopings of 10¹⁷ to 10²¹ per cm³ that give the coefficient the carriers' own sign, and leave the Fermi level within 0.5 eV of the gap. At 300, 600 and 900 K it is still rising at one of those limits. At 300 K its coefficient is under 100 μV/K in size, so the carriers' own conduction of heat would leave a poor thermoelectric.", "The remaining notes are on the crystal's structure and ground state.", "Another structure of this formula, one built by analogy with a form of Sr₅Ta₄O₁₅, in space group P-3c1, lies 88 meV per atom below the crystal."]}, "run_times": {"this_property": ["r²SCAN+SOC single point with band energies, 2 runs (24 atoms, 36 k-points): 31 s (bands at 28 k-points) and 47 s (bands at 38 k-points) on 16 vCPUs (Intel Xeon).", "r²SCAN+SOC single point with band energies (24 atoms, 36 k-points, bands at 84 k-points): 2.4 min on 16 vCPUs (Intel Xeon).", "BoltzTraP2, band interpolation and Boltzmann transport, 3 runs (24 atoms, 18 bands): from 19 s (60 irreducible k-points) to 28 s (116 irreducible k-points) on 4 vCPUs (AMD EPYC), summing to 72 s.", "BoltzTraP2, band interpolation and search for valleys (24 atoms, 18 bands, 38 irreducible k-points): 3 s on 4 vCPUs (AMD EPYC).", "Together these used 65 vCPU-minutes."]}}